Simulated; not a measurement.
{"material": "amorphous Si₇₉Mg₂₁ oxide", "family": "silicate glasses and oxynitrides", "design": {"base": "Si", "second": "Mg", "second_percent": 21, "third": null, "third_percent": 0, "fourth": null, "fourth_percent": 0, "nitrogen": 0}, "nominal_atomic_percent": {"Mg": 7.53, "O": 64.16, "Si": 28.32}, "method": "One cell of this glass, which learned potentials quenched from the melt and DFT then relaxed. One cell's values scatter about the glass's. Springs kept the hot anions from pairing. So fast a quench leaves more disorder than a real glass has, and the composition may really crystallise or unmix. VASP then calculated the cells in r²SCAN+rVV10 at one k-point, without spin. A cell counts as relaxed if no force is over 0.15 eV/Å. A learned potential proposes how the ions follow a strain or a field, and directions in which it slides are pinned. That can leave one cell's modulus a fifth too high. The moduli are Voigt's averages, an upper bound. Neighbours are counted within 1.32 times the cation's usual distance to its three nearest anions, and their means are over the cations. The mean bond length averages each kind of bond's median. The formation energy is from the elements' crystals and molecules, whose runs had their own cutoff and k-meshes, with no correction. The electrons' responses are plain r²SCAN's. The spectrum is of independent electrons on a finer mesh, with the empty bands raised by HSE06's shift. Tauc's line is fitted where α is 30,000 to 200,000 per cm, and no gap is given where it ends well below the cells' lowest transitions. The index is at 633 nm, from ε∞ in a finite field, with that spectrum's dispersion.", "check_against_measurements": {"summary": "Against measurements on dense films and bulk glasses of oxides and oxynitrides, this method's mean error, and its root-mean-square error in a change, were: density 1% low and 5% (45 cases); Young's modulus 18% low and 21% (29 cases); index 1% high and 3% (34 cases); dielectric constant κ 3% low and 37% (76 cases); Tauc gap 13% low and 23% (31 cases, and 1 with no value). Over amorphous materials of all sorts, they were 1% high and 2% for 50 bond lengths, and 1% high and 13% for 53 coordination numbers. No formation energy or thermal conductivity was compared.", "properties": {"density": {"bar": "met", "least_change_taken_as_resolved": "12%"}, "Young's modulus": {"bar": "missed, with an error in a change of 21% (23% among films), against a bar of 11% and 64% for predicting no change", "least_change_taken_as_resolved": "26%"}, "refractive index": {"bar": "missed, with an error in a change of 4.1% among films, against a bar of 3.5% and 19% for predicting no change", "least_change_taken_as_resolved": "7%"}, "dielectric constant κ": {"bar": "missed, with an error in a change of 37% (45% among films), against a bar of 15% and 90% for predicting no change", "least_change_taken_as_resolved": "57%"}, "Tauc gap": {"bar": "missed, with an error in a change of 23%, against a bar of 9% and 39% for predicting no change", "least_change_taken_as_resolved": "26%"}, "mean bond length": {"bar": "missed, with an error in a change of 2.7% among films, against a bar of 2% and 22% for predicting no change", "least_change_taken_as_resolved": "4%"}, "mean coordination number": {"bar": "missed, with an error in a change of 13% (15% among films), against a bar of 10% and 69% for predicting no change", "least_change_taken_as_resolved": "17%"}}}, "atoms_in_the_cell": {"Mg": 8, "O": 64, "Si": 28}, "density_g_per_cm3": 2.277, "youngs_modulus_gpa": 59.726, "mean_coordination": 4.083, "mean_bond_length_angstrom": 1.721, "formation_energy_ev_per_atom": -2.931, "static_dielectric_constant": 4.373, "refractive_index": 1.483, "tauc_gap_ev": 6.635, "bulk_modulus_gpa": 45.134, "shear_modulus_gpa": 23.341, "electronic_dielectric_constant": 2.175, "hse06_gap_between_levels_at_gamma_ev": 5.631, "failures": [], "structure_from_the_learned_potential": {"cubic_cell_side_angstrom": 11.373, "positions_angstrom": {"Mg": [[2.187, 5.181, 6.184], [6.674, 6.556, 10.866], [3.522, 8.503, 10.423], [7.552, 6.996, 7.991], [4.968, 5.949, 5.805], [5.843, 7.317, 2.362], [0.522, 7.401, 1.052], [8.699, 9.332, 6.895]], "O": [[7.859, 11.21, 2.634], [11.242, 7.875, 5.402], [7.181, 8.058, 9.703], [4.26, 2.118, 3.621], [0.698, 5.571, 2.134], [10.147, 4.181, 1.288], [6.432, 10.325, 11.063], [1.306, 10.137, 1.305], [10.344, 2.464, 8.461], [6.532, 5.561, 6.836], [5.646, 7.358, 4.414], [8.3, 1.186, 7.371], [4.92, 6.966, 0.554], [5.98, 9.459, 2.105], [10.17, 5.558, 6.062], [9.225, 0.458, 9.707], [0.414, 0.945, 5.985], [0.523, 8.369, 2.904], [9.29, 1.784, 1.811], [8.19, 3.773, 7.868], [4.254, 1.189, 9.042], [9.537, 6.222, 2.871], [2.259, 0.091, 10.529], [3.206, 5.039, 11.195], [3.379, 6.487, 6.938], [4.852, 9.279, 9.293], [2.396, 8.761, 4.721], [10.034, 7.673, 0.791], [2.767, 0.785, 1.789], [6.761, 1.394, 9.501], [2.753, 11.067, 6.068], [9.973, 10.356, 6.001], [2.781, 2.18, 5.738], [6.791, 9.798, 4.558], [9.711, 2.953, 5.916], [10.299, 10.625, 2.041], [1.688, 6.296, 4.35], [11.028, 1.961, 11.157], [3.895, 4.448, 5.189], [0.836, 3.918, 6.106], [7.453, 6.761, 1.296], [0.542, 10.647, 4.043], [9.556, 7.633, 7.501], [8.375, 8.574, 2.814], [2.303, 8.879, 7.319], [2.497, 7.311, 9.396], [1.858, 1.211, 8.104], [2.542, 2.667, 10.309], [6.875, 5.435, 9.324], [7.027, 8.318, 6.61], [7.357, 10.352, 8.542], [9.868, 0.817, 4.128], [5.109, 3.258, 10.443], [5.314, 0.653, 1.548], [3.879, 10.062, 0.58], [2.377, 7.523, 0.579], [5.65, 3.28, 7.967], [0.848, 6.62, 7.392], [3.932, 3.004, 1.26], [10.726, 4.119, 3.894], [4.633, 9.257, 5.964], [3.348, 5.834, 2.334], [2.168, 3.734, 3.501], [8.887, 2.881, 10.732]], "Si": [[4.121, 1.647, 2.088], [9.841, 2.75, 0.673], [9.952, 1.9, 9.908], [6.752, 4.504, 8.02], [7.88, 0.493, 8.782], [6.382, 9.446, 9.616], [2.69, 1.277, 9.468], [2.029, 5.281, 3.089], [10.751, 6.94, 6.684], [5.452, 2.269, 9.207], [2.316, 7.33, 7.85], [3.669, 3.509, 11.123], [3.05, 9.497, 6.039], [8.881, 7.328, 1.824], [3.318, 3.104, 4.542], [1.103, 7.87, 4.397], [7.329, 9.765, 3.058], [10.54, 5.011, 2.602], [2.51, 11.009, 0.693], [10.831, 11.333, 5.135], [0.311, 10.006, 2.593], [3.437, 6.342, 0.76], [6.016, 8.623, 5.407], [5.446, 10.517, 0.934], [9.356, 0.439, 2.665], [10.766, 4.129, 5.538], [9.133, 2.601, 7.351], [1.939, 1.024, 6.478]]}}, "structure_relaxed_by_dft": {"cubic_cell_side_angstrom": 11.35, "positions_angstrom": {"Mg": [[2.186, 5.167, 6.186], [6.673, 6.539, 10.851], [3.537, 8.482, 10.407], [7.542, 6.974, 7.976], [4.963, 5.946, 5.79], [5.816, 7.292, 2.364], [0.516, 7.399, 1.017], [8.674, 9.317, 6.916]], "O": [[7.826, 11.191, 2.61], [11.21, 7.862, 5.396], [7.184, 8.033, 9.687], [4.26, 2.099, 3.626], [0.711, 5.567, 2.117], [10.12, 4.197, 1.272], [6.436, 10.295, 11.041], [1.301, 10.098, 1.303], [10.337, 2.457, 8.423], [6.524, 5.548, 6.816], [5.636, 7.353, 4.409], [8.286, 1.174, 7.346], [4.914, 6.971, 0.532], [5.958, 9.427, 2.103], [10.149, 5.543, 6.046], [9.222, 0.455, 9.685], [0.396, 0.958, 5.962], [0.507, 8.339, 2.894], [9.272, 1.796, 1.8], [8.182, 3.763, 7.846], [4.239, 1.178, 9.029], [9.528, 6.22, 2.883], [2.246, 0.087, 10.513], [3.2, 5.031, 11.185], [3.38, 6.484, 6.914], [4.85, 9.267, 9.265], [2.385, 8.747, 4.708], [10.003, 7.662, 0.787], [2.758, 0.772, 1.795], [6.75, 1.376, 9.484], [2.728, 11.052, 6.056], [9.946, 10.327, 6.005], [2.775, 2.185, 5.741], [6.767, 9.796, 4.553], [9.681, 2.945, 5.879], [10.274, 10.617, 2.015], [1.676, 6.28, 4.345], [11.02, 1.974, 11.13], [3.89, 4.447, 5.176], [0.836, 3.901, 6.102], [7.433, 6.74, 1.313], [0.526, 10.616, 4.038], [9.526, 7.61, 7.496], [8.364, 8.565, 2.823], [2.283, 8.863, 7.311], [2.524, 7.271, 9.386], [1.832, 1.208, 8.094], [2.531, 2.667, 10.288], [6.862, 5.412, 9.311], [7.005, 8.309, 6.611], [7.367, 10.316, 8.524], [9.824, 0.807, 4.118], [5.099, 3.242, 10.426], [5.305, 0.649, 1.536], [3.874, 10.031, 0.573], [2.374, 7.522, 0.583], [5.638, 3.265, 7.945], [0.85, 6.604, 7.381], [3.923, 2.996, 1.267], [10.726, 4.111, 3.875], [4.614, 9.249, 5.958], [3.363, 5.838, 2.337], [2.171, 3.723, 3.488], [8.871, 2.883, 10.693]], "Si": [[4.113, 1.636, 2.092], [9.823, 2.761, 0.661], [9.949, 1.902, 9.877], [6.744, 4.487, 8.0], [7.875, 0.486, 8.764], [6.382, 9.42, 9.595], [2.673, 1.271, 9.452], [2.035, 5.275, 3.083], [10.726, 6.923, 6.674], [5.442, 2.254, 9.188], [2.321, 7.315, 7.841], [3.66, 3.501, 11.107], [3.03, 9.485, 6.031], [8.86, 7.317, 1.834], [3.317, 3.095, 4.537], [1.092, 7.853, 4.385], [7.305, 9.749, 3.053], [10.532, 5.013, 2.591], [2.501, 10.975, 0.695], [10.793, 11.307, 5.126], [0.295, 9.98, 2.584], [3.434, 6.342, 0.757], [5.999, 8.62, 5.406], [5.438, 10.488, 0.928], [9.324, 0.445, 2.646], [10.748, 4.116, 5.518], [9.118, 2.59, 7.318], [1.917, 1.035, 6.468]]}}, "run_times": ["melt and quench on the learned potential PET-MAD-S 1.6 (with VASP's single points, to correct its pressure), 6 runs (98 to 100 atoms): 4,690 to 6,564 s each on 4 vCPUs (AMD EPYC).", "r²SCAN+rVV10 relaxation in VASP, 6 runs (98 to 100 atoms): 191 to 337 s each on 16 vCPUs (AMD EPYC, Intel Xeon).", "r²SCAN response to a field in VASP, 4 runs (98 to 100 atoms): 860 to 1,513 s each on 16 vCPUs (AMD EPYC, Intel Xeon).", "r²SCAN+rVV10 force constants in VASP, 4 runs (98 to 100 atoms): 515 to 823 s each on 16 vCPUs (AMD EPYC).", "r²SCAN+rVV10 elastic constants in VASP, 6 runs (98 to 100 atoms): 565 to 1,025 s each on 16 vCPUs (AMD EPYC, Intel Xeon).", "HSE06 levels in VASP, 4 runs (98 to 100 atoms): 151 to 178 s each on 16 vCPUs (AMD EPYC).", "r²SCAN optical spectrum in VASP, 4 runs (98 to 100 atoms): 352 to 1,173 s each on 16 vCPUs (AMD EPYC, Intel Xeon).", "r²SCAN response to a field in VASP (again, by damped steps, as the Born charges had missed their sum rule), 2 runs (98 to 100 atoms): 1,898 to 2,546 s each on 16 vCPUs (AMD EPYC)."]}